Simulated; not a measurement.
{"formula": "MgSc2S4", "space_group": "Fd-3m", "property": "relaxed structure and formation energy", "method": {"name": "r²SCAN", "program": "dft", "known_error": "On compounds other than oxides and halides in our tests, it missed measured formation enthalpies by 0.06 eV per atom and volumes by 1.6% on average. Its competing phases and elements may have used one too. Put on one zero, their energies agreed within 0.13 meV per atom in nine of ten, but about one magnetic run in fifty ended in another state."}, "notes": ["A learned potential took the relaxation's first steps, and DFT finished it. No distortion of lower symmetry was looked for, except any that an order of spins or orbitals brings, so the crystal may be unstable against one.", "The hull is built from a list of measured and predicted phases of these elements, in the same method. Most of those were relaxed by a learned potential and then loosely by DFT, which in a few left the potential's cell as it was.", "In our tests the cohesive energies of 22 transition metals missed by 0.4 eV per atom on average, and a compound carries its elements' errors in proportion.", "The formation energy is relative to hcp Mg, hcp Sc (ferromagnetic in r²SCAN, unlike the real metal; the moments lower that metal by about 40 meV per Sc atom) and orthorhombic S₈.", "The gap in r²SCAN is typically 20 to 30% too narrow, by our tests."], "structure": {"origin_choice": 2, "cell": {"a": 10.663}, "sites": [["Mg", "8a", 0.125, 0.125, 0.125], ["Sc", "16d", 0.5, 0.5, 0.5], ["S", "32e", 0.2577, 0.2577, 0.2577]], "relaxed_in": "r²SCAN", "before_relaxation": {"source": "a measured one from the Crystallography Open Database", "space_group": "Fd-3m", "origin_choice": 2, "cell": {"a": 10.627}, "sites": [["Mg", "8a", 0.125, 0.125, 0.125], ["Sc", "16d", 0.5, 0.5, 0.5], ["S", "32e", 0.258, 0.258, 0.258]]}}, "values": {"formation_energy_eV_per_atom": -2.062, "energy_above_hull_meV_per_atom": 0, "cohesive_energy_eV_per_atom": 5.15, "band_gap_eV": 1.99, "gap_is_direct": true, "least_direct_gap_eV": 1.99, "density_g_per_cm3": 2.66, "volume_Å3_per_atom": 21.65, "magnetic_order": "none", "dimensions_of_bonding": 3, "is_polar": false, "nearest_neighbours_Å": {"Mg–S": 2.45, "Sc–S": 2.59}, "neighbours": {"Mg": "4 S at 2.45 Å [MgS₄ tetrahedron]", "Sc": "6 S at 2.59 Å [ScS₆ octahedron, angles 86 to 94°]", "S": "1 Mg at 2.45 Å and 3 Sc at 2.59 Å"}, "shortest_distances_of_other_pairs_Å": {"Sc–Sc": 3.77}, "lowest_mixture_of_other_formulas": [{"formula": "Sc2S3", "space_group": "Fddd", "share_of_atoms": 0.714, "formation_energy_eV_per_atom": -2.197, "structure_is_from": "the Materials Project"}, {"formula": "MgS", "space_group": "Fm-3m", "share_of_atoms": 0.286, "formation_energy_eV_per_atom": -1.677, "structure_is_from": "the Materials Project"}], "energy_above_that_mixture_meV_per_atom": -14}, "measured": ["Measured at an unlisted temperature: a = 10.627 Å (Comptes Rendus Hebdomadaires des Seances de l'Academie des Sciences 258, 2585, 1964; COD 1536490). The relaxed volume is 1.0% larger. In the measured cell, the relaxed fractional coordinates put every atom within 0.01 Å of its measured place.", "Measured: band gap 3.0 eV (powder, 300 K, optical).", "Measured: volume 21.43 Å³/atom (diffraction)."], "notes_on_the_results": {"notes": ["Through its 4 S, Mg shares corners with 12 Sc. Through its 6 S, Sc shares edges with 6 Sc, and corners with 6 Mg.", "Learned potentials relaxed some other structures of this formula and put them higher, and DFT didn't calculate them. The nearest are in space groups I4_1/amd, Pnma and Pca2_1, and are estimated to lie about 65, 65 and 70 meV per atom higher.", "The relaxed crystal is itself among the listed phases, one from the Materials Project, and the Materials Project or the COD lists a sample in its space group.", "No moments survive from a start with parallel spins.", "The band gap is direct, at Γ."]}, "run_times": {"relaxation_and_ground_state": ["r²SCAN single point, 2 runs (14 atoms): 7 s (5×5×5 k-mesh) and 8 s (3×3×3 k-mesh, spin-polarised) on 4 vCPUs (AMD EPYC).", "r²SCAN relaxation (14 atoms, 3×3×3 k-mesh, 2 steps): 6 s on 4 vCPUs (AMD EPYC).", "r²SCAN single point with band energies, 2 runs (14 atoms, 3×3×3 k-mesh): 6 s (bands at 2 k-points) and 9 s (bands at 20 k-points) on 4 vCPUs (AMD EPYC).", "Together these used 2.4 vCPU-minutes."]}}